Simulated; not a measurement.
{"formula": "Am4Pd3Cu", "space_group": "Pmm2", "property": "relaxed structure and formation energy", "method": {"name": "r²SCAN", "program": "dft", "known_error": "On compounds of Pa to Cm in our tests, with or without rVV10, it missed over 50 measured formation enthalpies by 0.07 to 0.08 eV per atom and 147 volumes by 2.2% on average."}, "notes": ["One compound that might be among its lowest competing phases, Am₁₀Pd₂₁ (structure by analogy, space group C2/m, with 62 atoms in its primitive cell), went uncalculated, so the energy above the hull may be too low.", "DFT took every step of the relaxation. No distortion of lower symmetry was looked for, except any that an order of spins or orbitals brings, so the crystal may be unstable against one.", "The values with spin–orbit coupling rest on a further run, with no atom moved and the spins started along c. All the others leave it out. With Pa to Cm we haven't tested the coupling's effect on the formation energy against measurement, and it can differ much between functionals and between programs.", "The hull is built from a list of measured and predicted phases of these elements, in the same method. Most of those were relaxed by a learned potential and then loosely by DFT, which in a few left the potential's cell as it was.", "In our tests the cohesive energies of 22 transition metals missed by 0.4 eV per atom on average, and a compound carries its elements' errors in proportion.", "In our tests the cohesive energies of Th to Cm missed by up to 1 eV per atom.", "The density takes Am's mass number as 243.", "The states at the Fermi level are averaged over about 0.1 eV.", "A label such as Am1 counts that element's sites, in the structure's order.", "Our list of phases has no other structure of this formula, so none was compared.", "Nearly all the compounds of Am from which the hull is built are copies of like elements' compounds, so a missing competing phase is likelier than usual.", "A partly filled 5f shell has several states in r²SCAN, and a calculation can end in one that is up to 0.1 eV per atom above the lowest, with another gap and another ranking of the magnetic orders. In our tests, r²SCAN's volumes for metals with moments on americium ran from 4 to 15% too large. In our tests against measurement, r²SCAN bound trivalent americium too weakly, by about 0.8 eV for each Am atom, and tetravalent by 0.4. So it can make americium divalent where it really isn't.", "The moments on americium are the spins alone, without the orbital moment. In trivalent americium, the usual kind, the orbital moment cancels the spin, so americium may really have no moment.", "Americium has no stable isotope, so this crystal is radioactive.", "DFT can miss strong correlation in the 5f bands of americium, so the real states at the Fermi level may be quite different.", "r²SCAN can give a metal moments that are too large, or that the real one lacks, and can choose the wrong order."], "caution": "Some of these results are doubtful; see the notes after them.", "values": {"formation_energy_eV_per_atom": -0.526, "energy_above_hull_meV_per_atom": 10, "cohesive_energy_eV_per_atom": 3.69, "band_gap_eV": 0.0, "states_at_fermi_level_per_eV_per_atom": 0.58, "unenhanced_sommerfeld_coefficient_mJ_per_K2_per_mol_of_atoms": 1.36, "density_g_per_cm3": 11.84, "volume_Å3_per_atom": 23.76, "magnetic_order": "ferromagnetic", "kind_of_order_is_decided_in_this_method": false, "net_moment_μB_per_formula_unit": 28.34, "formation_energy_with_spin_orbit_eV_per_atom": -0.549, "band_gap_with_spin_orbit_eV": 0.0, "states_at_fermi_level_with_spin_orbit_per_eV_per_atom": 1.09, "dimensions_of_bonding": 3, "is_polar": true, "nearest_neighbours_Å": {"Pd–Cu": 2.62, "Pd–Pd": 2.79, "Am–Pd": 3.02}, "neighbours": {"Am1": "3 Pd (1 at 3.03 and 2 at 3.07 Å), 4 Cu at 3.06 Å and 6 Am (4 at 3.76 and 2 at 3.79 Å)", "Am2": "5 Pd (1 at 3.03 and 4 at 3.06 Å), 2 Cu at 3.06 Å and 6 Am (4 at 3.77 and 2 at 3.79 Å)", "Am3": "7 Pd (4 at 3.02, 1 at 3.16 and 2 at 3.18 Å) and 6 Am (4 at 3.77 and 2 at 3.81 Å)", "Am4": "6 Pd (4 at 3.03 and 2 at 3.19 Å), 1 Cu at 3.16 Å and 6 Am (4 at 3.76 and 2 at 3.81 Å)", "Pd1 and Pd2": "2 Pd at 2.79 Å and 7 Am at 3.02 to 3.19 Å", "Pd3": "2 Cu at 2.62 Å (110° apart) and 7 Am (4 at 3.06, 2 at 3.07 and 1 at 3.16 Å)", "Cu": "2 Pd at 2.62 Å (110° apart) and 7 Am (6 at 3.06 and 1 at 3.16 Å)"}, "lowest_mixture_of_other_formulas": [{"formula": "Am5Pd4", "space_group": "Pnma", "share_of_atoms": 0.787, "formation_energy_eV_per_atom": -0.618, "structure_is_by_analogy": true}, {"formula": "AmCu5", "space_group": "P6/mmm", "share_of_atoms": 0.15, "formation_energy_eV_per_atom": -0.092, "structure_is_by_analogy": true}, {"formula": "Am3Pd2", "space_group": "R-3", "share_of_atoms": 0.062, "formation_energy_eV_per_atom": -0.58, "structure_is_by_analogy": true}], "energy_above_that_mixture_meV_per_atom": 10}, "structure": {"cell": {"a": 4.036, "b": 4.298, "c": 10.958}, "sites": [["Am", "1a", 0, 0, 0], ["Am", "1b", 0, 0.5, 0.285], ["Am", "1c", 0.5, 0, 0.4998], ["Am", "1d", 0.5, 0.5, 0.7865], ["Pd", "1a", 0, 0, 0.724], ["Pd", "1b", 0, 0.5, 0.5616], ["Pd", "1c", 0.5, 0, 0.2115], ["Cu", "1d", 0.5, 0.5, 0.0747]], "relaxed_in": "r²SCAN", "before_relaxation": {"source": "a guess, made by putting other elements into another crystal's structure, with its cell estimated from like compounds, by learned potentials and a fit to DFT's volumes", "space_group": "Pmm2", "cell": {"a": 3.927, "b": 4.495, "c": 10.965}, "sites": [["Am", "1a", 0, 0, 0], ["Am", "1b", 0, 0.5, 0.2759], ["Am", "1c", 0.5, 0, 0.4998], ["Am", "1d", 0.5, 0.5, 0.7749], ["Pd", "1a", 0, 0, 0.7228], ["Pd", "1b", 0, 0.5, 0.5518], ["Pd", "1c", 0.5, 0, 0.2139], ["Cu", "1d", 0.5, 0.5, 0.062]]}}, "notes_on_the_results": {"notes": ["The formation energy is relative to distorted double hcp Am (antiferromagnetic in r²SCAN, unlike the real metal), fcc Pd (ferromagnetic in r²SCAN, unlike the real metal; the moments lower that metal by about 10 meV per Pd atom) and fcc Cu.", "The relaxed crystal is itself among the listed phases, one built by analogy with a form of Nd₄Pd₃Cu.", "The magnetic order is undecided, since the lowest states are too close to rank with confidence.", "Spin–orbit coupling's change in the states at the Fermi level is so large that it may come from a sharp peak in the density of states, and is then unreliable."]}, "run_times": {"relaxation_and_ground_state": ["r²SCAN single point, 9 runs (8 atoms, spin-polarised): from 2.3 min (60 k-points) to 6.1 min (192 k-points, light settings) on 4 vCPUs (Intel Xeon), summing to 31 min.", "r²SCAN single point, 29 runs (spin-polarised): from 33 s (16 atoms, 96 k-points, light settings) to 12 min (16 atoms, 240 k-points) on 16 vCPUs, summing to 72 min.", "r²SCAN relaxation, 4 runs (spin-polarised): from 3.2 min (8 atoms, 210 k-points, 5 steps) to 11 min (16 atoms, 120 k-points, 5 steps) on 16 vCPUs (Intel Xeon), summing to 27 min.", "r²SCAN single point with band energies (8 atoms, 480 k-points, bands at 216 k-points, spin-polarised): 4.7 min on 16 vCPUs (Intel Xeon).", "r²SCAN single point with density of states (8 atoms, 147 k-points, 1,176-point k-mesh for the density of states, spin-polarised): 2.2 min on 16 vCPUs (Intel Xeon).", "r²SCAN+SOC single point with density of states (8 atoms, 147 k-points, 1,176-point k-mesh for the density of states): 8.4 min on 16 vCPUs (Intel Xeon).", "Together these used 33 vCPU-hours."]}}